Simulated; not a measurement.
{"formula": "Ba2Eu2BiSbO", "space_group": "I4mm", "property": "relaxed structure and formation energy", "method": {"name": "r²SCAN+rVV10", "program": "dft"}, "notes": ["A learned potential took the relaxation's first steps, and DFT finished it. No distortion of lower symmetry was looked for, except any that an order of spins or orbitals brings, so the crystal may be unstable against one.", "The hull is built from a list of measured and predicted phases of these elements, in the same method. Most of those were relaxed by a learned potential and then loosely by DFT, which in a few left the potential's cell as it was.", "Without spin–orbit coupling, which lowers free atoms of Tl, Pb, Bi and Po, the cohesive energy is too high.", "The states at the Fermi level are averaged over about 0.1 eV.", "A label such as Ba1 counts that element's sites, in the structure's order.", "Our list of phases has no other structure of this formula, so none was compared.", "r²SCAN can make the volume of a compound of divalent Eu 5% too small."], "caution": "Some of these results are doubtful; see the notes after them.", "values": {"formation_energy_eV_per_atom": -1.842, "energy_above_hull_meV_per_atom": 0, "cohesive_energy_eV_per_atom": 4.33, "band_gap_eV": 0.0, "states_at_fermi_level_per_eV_per_atom": 0.08, "unenhanced_sommerfeld_coefficient_mJ_per_K2_per_mol_of_atoms": 0.19, "density_g_per_cm3": 6.85, "volume_Å3_per_atom": 32.03, "magnetic_order": "ferromagnetic", "kind_of_order_is_decided_in_this_method": false, "net_moment_μB_per_formula_unit": 13.98, "formation_energy_with_spin_orbit_eV_per_atom": -1.837, "band_gap_with_spin_orbit_eV": 0.0, "states_at_fermi_level_with_spin_orbit_per_eV_per_atom": null, "dimensions_of_bonding": 3, "is_polar": true, "nearest_neighbours_Å": {"Eu–O": 2.5, "Ba–O": 2.92, "Eu–Sb": 3.39, "Eu–Bi": 3.44}, "neighbours": {"Ba1": "1 O at 2.92 Å, 4 Sb at 3.60 Å and 1 Bi at 3.65 Å", "Ba2": "1 O at 3.06 Å, 4 Bi at 3.60 Å and 1 Sb at 3.62 Å", "Eu": "2 O at 2.50 Å (179° apart), 2 Sb at 3.39 Å, 2 Bi at 3.44 Å and 4 Eu at 3.54 Å", "Bi": "4 Eu at 3.44 Å and 5 Ba (4 at 3.60 and 1 at 3.65 Å)", "Sb": "4 Eu at 3.39 Å and 5 Ba (4 at 3.60 and 1 at 3.62 Å)", "O": "4 Eu at 2.50 Å and 2 Ba at 2.92 and 3.06 Å [OEu₄Ba₂ octahedron]"}, "shortest_distances_of_other_pairs_Å": {"Ba–Eu": 3.86}, "lowest_mixture_of_other_formulas": [{"formula": "Ba2Eu2Bi2O", "space_group": "I4/mmm", "share_of_atoms": 0.5, "formation_energy_eV_per_atom": -1.788, "structure_is_from": "OQMD"}, {"formula": "Ba2Eu2Sb2O", "space_group": "I4/mmm", "share_of_atoms": 0.5, "formation_energy_eV_per_atom": -1.897, "structure_is_from": "OQMD"}], "energy_above_that_mixture_meV_per_atom": 0}, "structure": {"cell": {"a": 5.007, "c": 17.887}, "sites": [["Ba", "2a", 0, 0, 0], ["Ba", "2a", 0, 0, 0.3342], ["Eu", "4b", 0, 0.5, 0.1642], ["Bi", "2a", 0, 0, 0.7962], ["Sb", "2a", 0, 0, 0.5365], ["O", "2a", 0, 0, 0.163]], "relaxed_in": "r²SCAN+rVV10", "before_relaxation": {"source": "a calculated one from the Open Quantum Materials Database", "space_group": "I4mm", "cell": {"a": 5.002, "c": 18.087}, "sites": [["Ba", "2a", 0, 0, 0], ["Ba", "2a", 0, 0, 0.3342], ["Eu", "4b", 0, 0.5, 0.1659], ["Bi", "2a", 0, 0, 0.7967], ["Sb", "2a", 0, 0, 0.5367], ["O", "2a", 0, 0, 0.1664]]}}, "notes_on_the_results": {"notes": ["The values with spin–orbit coupling rest on a further run, with no atom moved and the spins started along c. All the others leave it out. The states vary steeply with energy near the Fermi level, so their average can be far from the density at that level itself.", "The formation energy is relative to bcc Ba, distorted bcc Eu (antiferromagnetic in r²SCAN+rVV10), rhombohedral Bi, rhombohedral Sb and O₂ molecules.", "The magnetic order is undecided, since the lowest states are too close to rank with confidence.", "It has no gap, as the valence and conduction bands overlap, by at least 0.32 eV. r²SCAN puts europium's filled 4f states too high, which often closes a gap, and then makes its magnetic order unreliable. In that functional the crystal's electrons nearly fill whole bands, so the real one may well be a semiconductor.", "With spin–orbit coupling it has no gap, as the valence and conduction bands, of both spins together, overlap by at least 0.14 eV. Without it there is none, as they overlap by at least 0.16 eV. The two overlaps come from different k-points, so a change in them needn't all be the coupling's.", "r²SCAN+rVV10 can choose the wrong magnetic order in a metal."], "on_the_method": {"known_error": "On compounds with a large volume per atom in our tests, it missed measured formation enthalpies by 0.06 eV per atom and volumes by 1.7% on average. Its competing phases and elements may have used any of our builds. Put on one zero, their energies agreed within 0.13 meV per atom in nine of ten, but about one magnetic run in fifty ended in another state."}}, "run_times": {"relaxation_and_ground_state": ["The learned potential PET-OMat, first guess at the structure, which DFT may not use (7 atoms): 11 s on 4 vCPUs (AMD EPYC).", "r²SCAN+rVV10 single point, 6 runs (7 atoms, spin-polarised): from 21 s (75 k-points) to 44 s (288 k-points, light settings) on 4 vCPUs (Intel Xeon), summing to 3.6 min.", "r²SCAN+rVV10 single point, 9 runs (spin-polarised): from 10 s (14 atoms, 72 k-points, light settings) to 47 s (28 atoms, 50 k-points, light settings) on 16 vCPUs (Intel Xeon), summing to 4.0 min.", "r²SCAN+rVV10 relaxation (7 atoms, 243 k-points, spin-polarised, 6 steps): 27 s on 16 vCPUs (Intel Xeon).", "r²SCAN+rVV10 single point with band energies, 6 runs (7 atoms, 392 k-points, spin-polarised): from 8 s (bands at 1 k-point) to 32 s (bands at 127 k-points) on 16 vCPUs, summing to 2.2 min.", "r²SCAN+rVV10 single point with density of states (7 atoms, 147 k-points, 1,176-point k-mesh for the density of states, spin-polarised): 47 s on 16 vCPUs (Intel Xeon).", "r²SCAN+rVV10+SOC single point with density of states (7 atoms, 147 k-points, 1,176-point k-mesh for the density of states): 63 s on 16 vCPUs (Intel Xeon).", "r²SCAN+rVV10+SOC single point with band energies (7 atoms, 147 k-points, bands at 13 k-points): 22 s on 16 vCPUs (Intel Xeon).", "Together these used 2.6 vCPU-hours."]}}